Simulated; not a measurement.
{"formula": "U6Mn", "space_group": "I4/mcm", "property": "Bader charges", "method": {"name": "r²SCAN, with Bader's analysis of the density", "program": "our DFT code", "known_error": "In our tests on over 100 crystals, our DFT code's and VASP's mean charges of an element differed by 0.01 e in the median, and by about 0.3 e at most, in perchlorates, where our DFT code's match a calculation with all the electrons."}, "notes": ["Sites are numbered by element in the order of the structure's list, and are given only where an element's atoms differ by 0.05 e or more.", "A Bader charge is not an oxidation state: in a salt it's usually smaller, and in an alloy it also counts how the atoms share the space.", "Our own script averages the atoms' charges, and gives any maximum of the density on a bond between two like atoms of a non-metal or metalloid to those atoms.", "Electrons between the atoms, as in an electride, count as an atom's unless the density has a maximum there.", "The values leave out spin–orbit coupling.", "The remaining notes are on the crystal's structure and ground state.", "A partly filled 5f shell has several states in r²SCAN, and a calculation can end in one that is up to 0.1 eV per atom above the lowest, with another gap and another ranking of the magnetic orders. In our tests, r²SCAN's volumes for metals with moments on uranium ran from 4% too small to 7% too large.", "DFT can miss strong correlation in the 5f bands of uranium, so the real states at the Fermi level may be quite different.", "r²SCAN can give a metal moments that are too large, or that the real one lacks, and can choose the wrong order."], "caution": "The crystal's structure or ground state is in some doubt; see the notes after the results.", "values": {"mean_charges_e": {"U": 0.11, "Mn": -0.66}, "charges_of_unlike_sites_e": {"U1": 0.07, "U2": 0.13}, "mean_basin_volumes_Å3": {"U": 20.6, "Mn": 13.6}}, "structure": {"cell": {"a": 10.138, "c": 5.335}, "sites": [["U", "8h", 0.091, 0.591, 0], ["U", "16k", 0.0983, 0.2201, 0], ["Mn", "4a", 0, 0, 0.25]], "relaxed_in": "r²SCAN", "starting_structure": "a calculated one from the Materials Project"}, "ground_state": {"method": "r²SCAN", "program": "our DFT code", "energy_above_hull_meV_per_atom": 126, "magnetic_order": "ferrimagnetic", "kind_of_order_is_decided_in_this_method": false}, "notes_on_the_results": {"notes": ["The remaining notes are on the crystal's structure and ground state.", "The ground state's moments on uranium are the spins alone, without the orbital moments that spin–orbit coupling brings. The real moments on uranium, and their order, may be quite different, and in many such metals they vanish.", "The magnetic order is undecided, since the lowest states are too close to rank with confidence."]}, "run_times": {"this_property": ["Our DFT code, r²SCAN single point with Bader charges (14 atoms, 320 k-points, spin-polarised): 1.9 min on 16 vCPUs (AMD EPYC)."]}}